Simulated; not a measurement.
{"formula": "CaCd5O6", "space_group": "C2/m", "property": "Bader charges", "method": {"name": "r²SCAN, with Bader's analysis of the density", "program": "our DFT code", "known_error": "In our tests on over 100 crystals, our DFT code's and VASP's mean charges of an element differed by 0.01 e in the median, and by about 0.3 e at most, in perchlorates, where our DFT code's match a calculation with all the electrons."}, "notes": ["A Bader charge is not an oxidation state: in a salt it's usually smaller, and in an alloy it also counts how the atoms share the space.", "Our own script averages the atoms' charges, and gives any maximum of the density on a bond between two like atoms of a non-metal or metalloid to those atoms.", "The remaining notes are on the crystal's structure and ground state.", "The gap of an oxide of Zn, Cd, In or tetravalent Sn in r²SCAN is often half the real one."], "structure": {"cell": {"a": 5.777, "b": 10.01, "c": 5.776, "beta": 109.4}, "sites": [["Ca", "2a", 0, 0, 0], ["Cd", "2d", 0, 0.5, 0.5], ["Cd", "4g", 0, 0.3336, 0], ["Cd", "4h", 0, 0.1685, 0.5], ["O", "4i", 0.2508, 0, 0.7475], ["O", "8j", 0.2492, 0.3325, 0.7509]], "relaxed_in": "r²SCAN", "starting_structure": "a calculated one from the Open Quantum Materials Database"}, "values": {"mean_charges_e": {"Ca": 1.56, "Cd": 1.23, "O": -1.29}, "mean_basin_volumes_Å3": {"Ca": 11.1, "Cd": 14.1, "O": 12.7}}, "ground_state": {"method": "r²SCAN", "program": "our DFT code", "energy_above_hull_meV_per_atom": 0, "magnetic_order": "none"}, "run_times": {"this_property": ["Our DFT code, r²SCAN single point with Bader charges (12 atoms, 294 k-points): 37 s on 4 vCPUs (Intel Xeon)."]}}